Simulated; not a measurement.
{"formula": "Pr3ReO7", "space_group": "Cmcm", "property": "orbital make-up of the electronic states", "method": {"name": "r²SCAN, with Löwdin's projections of the states", "program": "our DFT code", "known_error": "In our tests on 61 crystals, our DFT code and VASP agreed within 0.05 eV on a centre and 1 point on a share nine times in ten, but another choice of orbitals often changes a share by 10 to 60% of itself, and typically moves a centre by 0.1 eV, or by 0.3 for an early metal's d and 0.7 for a metal's p."}, "notes": ["Our DFT code projects the states on free atoms' orbitals, made orthogonal by Löwdin's method, and our own script averages over energy, so counts and shares are approximate.", "A shell's centre is the mean energy of the middle 80% of its filled states, over all its element's atoms, and its marks are the means around their 10% and 90% points. Its count includes its share of the bonds, so a formally empty shell has one too.", "What a shell has below the lowest energy that is counted, as in the 2s bands of N, O and F, is left out, so its count can be short.", "Energies are from the valence-band top, and states are counted down to −12 eV. A shell may have gaps between its marks, so its centre is a mean and needn't be a level. Weight in a distant band can pull a mark far out, and the centre too.", "The shares of the highest filled and the lowest empty state are means over any states that are degenerate with them. Those within 0.3 eV can differ, since a flatter band nearby can outweigh that state.", "The rest of the states lies in shells that aren't named, such as most elements' outer s, or in no orbital, as between the atoms. Most metals' empty p shells aren't projected on, so their neighbours' counts and shares take in part of that weight.", "The d shell of Pr is wide enough to take in part of the neighbours' states, so its weight in the filled states can be too high.", "These states are calculated without spin–orbit coupling, which would split Re 5d.", "The remaining notes are on the crystal's structure and ground state.", "Pr is calculated as trivalent, with its 4f electrons held in the core, so their moment and levels are left out. Its PAW file is pslibrary's, regenerated with an added f projector that was set by agreement with VASP.", "Pr's filled 4f level can really lie above the anions' bands, and narrow the gap greatly.", "The ground state's values with spin–orbit coupling are our DFT code's without it, plus the changes that VASP finds in r²SCAN, since our DFT code can't add it with our PAW files that hold 4f electrons in the core.", "The magnetic orders were compared without spin–orbit coupling, which is strong on Re, and can change which is lowest.", "r²SCAN can choose the wrong magnetic order, or give one to a crystal that really has none."], "caution": "The crystal's structure or ground state is in some doubt; see the notes after the results.", "values": {"filled_shells": {"Pr 5d": {"electrons_per_atom": 1.2, "centre_eV": -4.34, "lower_mark_eV": -6.3, "upper_mark_eV": -2.8}, "Re 5d": {"electrons_per_atom": 4.3, "centre_eV": -4.71, "lower_mark_eV": -7.0, "upper_mark_eV": -0.1}, "O 2p": {"electrons_per_atom": 4.9, "centre_eV": -4.01, "lower_mark_eV": -6.4, "upper_mark_eV": -2.6}}, "shares_within_0.3_eV_of_the_valence_band_top_percent": {"Re 5d": 57, "O 2p": 36, "Pr 5d": 5, "the rest": 3}, "shares_within_0.3_eV_of_the_conduction_band_bottom_percent": {"Re 5d": 59, "O 2p": 30, "Pr 5d": 7, "the rest": 3}, "shares_of_the_highest_filled_state_percent": {"Re 5d": 55, "O 2p": 40, "Pr 5d": 2, "the rest": 3}, "shares_of_the_lowest_empty_state_percent": {"Re 5d": 62, "O 2p": 25, "Pr 5d": 10, "the rest": 3}}, "structure": {"cell": {"a": 11.023, "b": 7.46, "c": 7.688}, "sites": [["Pr", "4a", 0, 0, 0], ["Pr", "8g", 0.2202, 0.3084, 0.25], ["Re", "4b", 0, 0.5, 0], ["O", "4c", 0, 0.4243, 0.25], ["O", "8g", 0.1307, 0.0259, 0.25], ["O", "16h", 0.1244, 0.3168, 0.5384]], "relaxed_in": "r²SCAN", "starting_structure": "a measured one from the Crystallography Open Database"}, "ground_state": {"method": "r²SCAN", "program": "our DFT code", "energy_above_hull_meV_per_atom": 44, "magnetic_order_without_4f_moments": "antiferromagnetic"}, "notes_on_the_results": {"notes": ["The remaining notes are on the crystal's structure and ground state.", "Without a U, the gap in r²SCAN of a compound with moments on an open d shell can be several times too narrow."]}, "run_times": {"this_property": ["Our DFT code, r²SCAN single point with density of states (22 atoms, 100 k-points, 648-point k-mesh for the density of states, spin-polarised): 2.0 min on 16 vCPUs (AMD EPYC)."]}}